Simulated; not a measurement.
{"formula": "ScPO4", "space_group": "I4_1/amd", "property": "the electronic and static permittivities, Born charges and optical vibrations at Γ", "method": {"name": "the dielectric response, starting from the crystal as relaxed in r²SCAN0", "program": "our DFT code", "run_in": "r²SCAN0", "as_run": ["Our DFT code calculated the response to a field and the vibrations at Γ by perturbation theory in r²SCAN0, for the relaxed crystal. The force constants come from a coarser k-mesh than usual, and are corrected by the change that r²SCAN shows between the two."], "by_quantity": ["birefringence: r²SCAN0, of the electrons alone, at long wavelengths; in size", "refractive index: r²SCAN0, of the electrons alone, at long wavelengths"], "in_general": "Perturbation theory gives the electronic permittivity and, except in most magnets, the Born charges. Where it can't take the ground state's functional, another stands in. Harmonic vibrations give the ions' part. Against measurements, r²SCAN's electronic permittivity was typically 5% off (HSE06's 2%), at worst 31% high or 66% low, and the top frequency 3%. Across 120 crystals, r²SCAN's static permittivity was typically 4% off below 20, and 21% above. Our DFT code gives the electrons' response and force constants. A repeat uses VASP. Our own scripts take slopes where runs give only forces or Berry phases, impose symmetry and sum rules, find the modes, and apply Gonze and Lee's formulas."}, "notes": ["Our DFT code calculated the response to a field and the vibrations at Γ by perturbation theory in r²SCAN0, for the relaxed crystal. The force constants come from a coarser k-mesh than usual, and are corrected by the change that r²SCAN shows between the two."], "structure": {"origin_choice": 2, "cell": {"a": 6.554, "c": 5.768}, "sites": [["Sc", "4a", 0, 0.75, 0.125], ["P", "4b", 0, 0.25, 0.375], ["O", "16h", 0, 0.0699, 0.2073]], "relaxed_in": "r²SCAN0", "starting_structure": "a measured one from the Crystallography Open Database"}, "values": {"electronic_permittivity": 3.2, "static_permittivity": 10.0, "refractive_index": 1.789, "birefringence": 0.104, "lowest_optical_vibration_at_Γ_in_cm⁻¹": 132, "highest_vibration_at_Γ_without_the_longitudinal_shift_in_cm⁻¹": 1124, "highest_vibration_at_Γ_with_the_longitudinal_shift_in_cm⁻¹": 1252}, "notes_on_the_results": {"notes": ["Electronic permittivity ε∞, with the ions held: 3.08 in the plane of a and b and 3.45 along c, with a mean of 3.20. Well below the gap and above the vibrations, the mean gives a refractive index of 1.789, and the birefringence is 0.104, with the higher index for a field along c.", "Born charges in e, as means over directions: Sc +3.93, P +3.85 (principal values +3.50, +3.50 and +4.55), O −1.95 (principal values −2.90, −1.85 and −1.09).", "Static permittivity, with the ions free and the cell held: 9.23 in the plane of a and b and 11.7 along c, with a mean of 10.0. Of the 6.84 that the ions add to the mean, 3.21 comes from the vibration at 284 cm⁻¹ (kinetic energy 66% Sc and 27% O), 2.43 from that at 332 cm⁻¹ (60% Sc and 39% O) and 0.57 from that at 1031 cm⁻¹ (59% O and 41% P). The polar vibrations' mean frequency, weighted by what each adds and taken over inverse squares, is 325 cm⁻¹.", "Optical vibrations at Γ, without the longitudinal shift, run from 132 to 1124 cm⁻¹, and number 33. The lowest one's kinetic energy is 100% O, and the highest one's 62% O and 38% P. With the field that a long polar wave brings, the highest frequency in any direction is 1252 cm⁻¹, and that vibration's kinetic energy is 53% O and 46% P."]}, "run_times": {"this_calculation": ["Our DFT code, r²SCAN0 DFPT Γ-point phonons with their ground state (12 atoms, 4×4×4 k-mesh): 5.8 min on 16 vCPUs (Intel Xeon).", "Our DFT code, r²SCAN DFPT Γ-point phonons with their ground state, 2 runs (12 atoms): 10 s (4×4×4 k-mesh) and 13 s (72 k-points) on 16 vCPUs (Intel Xeon).", "Our DFT code, r²SCAN0 single point (12 atoms, 3×3×3 k-mesh): 22 s on 16 vCPUs (Intel Xeon).", "Our DFT code, r²SCAN0 DFPT permittivity and Born charges with their ground state (12 atoms, 3×3×3 k-mesh): 73 s on 16 vCPUs (Intel Xeon).", "Together these used 2.1 vCPU-hours."]}}